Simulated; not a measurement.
{"formula": "Na2Mg5(PO4)4", "space_group": "P-1", "property": "Bader charges", "method": {"name": "r²SCAN, with Bader's analysis of the density", "program": "our DFT code", "known_error": "In our tests on over 100 crystals, our DFT code's and VASP's mean charges of an element differed by 0.01 e in the median, and by about 0.3 e at most, in perchlorates, where our DFT code's match a calculation with all the electrons."}, "notes": ["A Bader charge is not an oxidation state: in a salt it's usually smaller, and in an alloy it also counts how the atoms share the space.", "Our own script averages the atoms' charges, and gives any maximum of the density on a bond between two like atoms of a non-metal or metalloid to those atoms.", "The remaining notes are on the crystal's structure and ground state.", "The gap in r²SCAN is typically 20 to 30% too narrow, by our tests."], "values": {"mean_charges_e": {"Na": 0.9, "Mg": 1.78, "P": 3.89, "O": -1.64}, "mean_basin_volumes_Å3": {"Na": 8.2, "Mg": 4.8, "P": 2.7, "O": 15.7}}, "structure": {"cell": {"a": 5.16, "b": 7.915, "c": 8.103, "alpha": 110.57, "beta": 90.43, "gamma": 101.9}, "sites": [["Na", "2i", 0.4355, 0.9646, 0.704], ["Mg", "1a", 0, 0, 0], ["Mg", "2i", 0.0931, 0.2547, 0.7802], ["Mg", "2i", 0.3631, 0.5924, 0.3277], ["P", "2i", 0.1321, 0.2116, 0.4302], ["P", "2i", 0.3817, 0.6982, 0.9708], ["O", "2i", 0.0679, 0.0289, 0.2667], ["O", "2i", 0.1138, 0.754, 0.4684], ["O", "2i", 0.2426, 0.6736, 0.134], ["O", "2i", 0.2587, 0.8303, 0.9145], ["O", "2i", 0.2661, 0.3693, 0.3768], ["O", "2i", 0.3181, 0.2171, 0.9683], ["O", "2i", 0.328, 0.1844, 0.5627], ["O", "2i", 0.3429, 0.5068, 0.8242]], "relaxed_in": "r²SCAN", "starting_structure": "a measured one from the Crystallography Open Database"}, "ground_state": {"method": "r²SCAN", "program": "our DFT code", "energy_above_hull_meV_per_atom": 0, "magnetic_order": "none"}, "run_times": {"this_property": ["Our DFT code, r²SCAN single point with Bader charges (27 atoms, 140 k-points): 21 s on 16 vCPUs (AMD EPYC)."]}}